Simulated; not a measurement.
{"formula": "Zr2GaSi", "space_group": "Amm2", "property": "orbital make-up of the electronic states", "method": {"name": "r²SCAN, with Löwdin's projections of the states", "program": "our DFT code", "known_error": "In our tests on 61 crystals, our DFT code and VASP agreed within 0.05 eV on a centre and 1 point on a share nine times in ten, but another choice of orbitals often changes a share by 10 to 60% of itself, and typically moves a centre by 0.1 eV, or by 0.3 for an early metal's d and 0.7 for a metal's p."}, "notes": ["Our DFT code projects the states on free atoms' orbitals, made orthogonal by Löwdin's method, and our own script averages over energy, so counts and shares are approximate.", "A shell's centre is the mean energy of the middle 80% of its filled states, over all its element's atoms, and its marks are the means around their 10% and 90% points. Its count includes its share of the bonds, so a formally empty shell has one too.", "Energies are from the Fermi level, and states are counted down to −17 eV. A shell may have gaps between its marks, so its centre is a mean and needn't be a level. Weight in a distant band can pull a mark far out, and the centre too.", "Densities of states are of both spins, and are converged to about 5%, except beside narrow peaks and in dips. Those at the Fermi level are averaged over about 0.1 eV, so beside a steep edge they take in its tail.", "The rest of the states lies in shells that aren't named, such as most elements' outer s, or in no orbital, as between the atoms. Most metals' empty p shells aren't projected on, so their neighbours' counts and shares take in part of that weight."], "caution": "The crystal's structure or ground state is in some doubt; see the notes after the results.", "values": {"filled_shells": {"Zr 4d": {"electrons_per_atom": 3.1, "centre_eV": -1.88, "lower_mark_eV": -5.7, "upper_mark_eV": -0.4}, "Ga 4s": {"electrons_per_atom": 1.1, "centre_eV": -6.94, "lower_mark_eV": -9.8, "upper_mark_eV": -3.2}, "Ga 4p": {"electrons_per_atom": 2.4, "centre_eV": -2.83, "lower_mark_eV": -7.5, "upper_mark_eV": -1.0}, "Si 3p": {"electrons_per_atom": 2.9, "centre_eV": -3.14, "lower_mark_eV": -6.3, "upper_mark_eV": -1.6}}, "states_at_the_fermi_level_per_eV_per_atom": 0.41, "mean_states_per_eV_per_atom_in_ranges_from_the_fermi_level": {"−1.5 to 0 eV": 0.65, "−0.3 to 0 eV": 0.46, "0 to 0.3 eV": 0.4, "0 to 1.5 eV": 0.39}, "shares_at_the_fermi_level_percent": {"Zr 4d": 85, "Ga 4p": 6, "Si 3p": 3, "the rest": 5}, "states_at_the_fermi_level_per_eV_per_atom_of_its_element": {"Zr 4d": 0.71, "Ga 4s": 0.005, "Ga 4p": 0.1, "Si 3p": 0.057}}, "structure": {"cell": {"a": 3.801, "b": 3.848, "c": 10.081}, "sites": [["Zr", "2a", 0, 0, 0], ["Zr", "2b", 0.5, 0, 0.2869], ["Ga", "2a", 0, 0, 0.7241], ["Si", "2b", 0.5, 0, 0.5629]], "relaxed_in": "r²SCAN", "starting_structure": "a calculated one, made by putting other elements into a structure from the Materials Project or the Crystallography Open Database and relaxing it with the learned potential PET-OMat"}, "ground_state": {"method": "r²SCAN", "program": "our DFT code", "energy_above_hull_meV_per_atom": 8, "magnetic_order": "none"}, "notes_on_the_results": {"notes": ["Within 1.5 eV of the Fermi level the density of states, per eV and atom and averaged over about 0.1 eV, is highest (0.83) at −1.15 eV. Within 1.5 eV of the Fermi level it is lowest (0.24) at +0.70 eV.", "The remaining notes are on the crystal's structure and ground state.", "The crystal lies 8 meV per atom above another structure of this formula, one from Alexandria in space group P2_1/m."]}, "run_times": {"this_property": ["Our DFT code, r²SCAN single point with density of states (4 atoms, 900 k-points, 5,508-point k-mesh for the density of states): 16 s on 16 vCPUs (AMD EPYC)."]}}